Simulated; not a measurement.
{"title": "A matched pair for the selective deposition of Ru: Ru(EtCp)(NC₄H₄), with aniline as the inhibitor, on TiN(100) and on Si₃N₄", "precursor": "Ru(EtCp)(NC₄H₄) [(ethylcyclopentadienyl)(pyrrolyl)ruthenium]", "inhibitor": "aniline", "co-reactant": "H₂ [hydrogen]", "series": ["Selective deposition: each precursor, after aniline, on two surfaces. The first is bare TiN(100), and the second is amorphous Si₃N₄ with 4.3 NH₂ and 4.3 NH per nm²", "Selective deposition: Ru(EtCp)(NC₄H₄) [(ethylcyclopentadienyl)(pyrrolyl)ruthenium], after each inhibitor, on two surfaces. The first is bare TiN(100), and the second is amorphous Si₃N₄ with 4.3 NH₂ and 4.3 NH per nm²"], "method": "Plane-wave PAW DFT, on periodic slabs. Learned potentials quenched any glass and proposed the poses and paths, and r²SCAN+rVV10 refined the lowest, so it gives the structures, bond lengths and charges. The other functionals' energies are single points on those structures, with hybrids only where the slab has a gap. A lower pose or path may exist, and only a few sorts of first reaction were searched. On a layer those were up to three sorts at what is left of the surface, and one attack on the inhibitor.", "known_errors": "Such calculations failed our test of whether they predict a measured selectivity. A kinetic rule, which we fixed beforehand, turned their energies into a call of growth on one surface, on the other, or with no selectivity. It was right for 22 of 50 published cases (44%), where always saying “no selectivity” is right for 25. Of the 25 selective cases it got 6 and had 3 backwards, and it called 9 of the other 25 selective. Where all the functionals agreed it was right for 19 of 38. On 24 further cases it got 11, as does that same guess. This tests the slabs, the energies and that rule together, and says nothing of any one energy's accuracy. The simpler comparisons of rates that are given here weren't tested themselves, and neither they nor the methods' agreement should be read as a forecast of whether or where a film grows. Each surface is one small, ideal patch, which is taken to stay as it is. A rate is that of the most reactive site that was found, however scarce, so a face with few such sites can seem as reactive as one with many. Steps, grain boundaries, dirt, later reactions, the precursor's decomposition in the gas and the growth of nuclei are left out, so a ratio of first steps' rates isn't a film's selectivity. This method's transition states missed our check against measurements: r²SCAN+rVV10 put 18 of 19, mostly of small molecules on silicon and metals, lower against the gas than experiments do, and was off by 0.38 eV on average (76% of their mean size, or 3.7 decades in a rate at 250 °C), and rev-vdW-DF2 by 0.30 eV (59%). A second check judged r²SCAN+rVV10's mean errors by pass marks that we fixed beforehand. Its measurements are mostly of small molecules, and its desorptions mostly of weakly bound ones, near 200 K. The 55 free-energy barriers to desorption from metals were 22% off, mostly too high, which passes, but is no better than guessing one value for all (rev-vdW-DF2 was 30% off, mostly too low, and misses). Without Au and Ag r²SCAN+rVV10's error is 32%, which would miss. The 31 on bare oxides and graphite were 18% off, which passes (rev-vdW-DF2 was 29% off, and misses). The 20 prefactors of desorption were 1.5 decades off, mostly too high, which only just passes, but is no better than guessing one value for all. The 16 free-energy barriers to a first reaction on metals were 26% off, mostly too low, which misses (rev-vdW-DF2 was 26% off, mostly too low, and misses). The 14 free-energy barriers to a layer's decomposition on metals were 51% off, mostly too high, which misses, and is no better than guessing one value for all (rev-vdW-DF2 was 50% off, and misses). The worst was four times too high, in a perfect layer that left its fragments no free site, and 3 more layers gave no value. The 10 chances that a precursor reacts at a collision were 4.2 decades off, too high in 8, which misses, and is no better than guessing one value for all (rev-vdW-DF2 was 4.0 decades off, too high in 8, and misses). About half of those references are our estimates from the dose that saturates a face, whereas the calculation is for its best site. The 12 chances that H₂ or CH₄ reacts at a collision with a metal were 1.6 decades off, too high in 12, which passes (rev-vdW-DF2 was 1.0 decades off, too high in 10, and passes). The 43 full layers' densities were 27% off, which misses. On metals the outcome was right for 42 of 43 molecules that react on heating, and 18 of 27 that leave whole, which misses. Another 5 of its slowest cases hadn't ended. No rate was checked for a precursor of Mo, Ru or Hf, on a native oxide, or for any precursor on a layer. The Si₃N₄ slab isn't in its lowest form. The values here count from the slab as it was prepared, unless they say otherwise.", "definitions": "Energies are electronic ones, in eV, with no zero-point term. A binding energy, a top and a reaction energy count from the surface and the molecule apart, and are negative where they lie lower. A reaction's top is its highest saddle, or what stands in for one, and its products may lie higher still. Its barrier is that top above the whole molecule's bound state, as it's given. No barrier was searched between that state and the gas or a path's start, so the desorption barrier is taken as the binding's size. A reaction's values are those of the site where its path was followed, and its product may lie lower at another. A table of the fastest reaction's rates takes each method's own fastest at each temperature. But on a layer each reaction's way in from the gas was followed too, and gives the top where it's the harder step. A layer's loss counts from the intact layer, with any co-reactant apart. It's that of one of the better-held molecules, so a weaker one may go sooner, and the last ones later. A method that has no value for it is given r²SCAN+rVV10's in the fates. Those and the uptakes are a freshly dosed layer's, before any co-reactant. A star marks what is bound to the surface, and ·H a molecule or ligand that has taken up a hydrogen.", "rates": {"about": "Rates are by transition-state theory, from each named method's energies on r²SCAN+rVV10's structures, with a value for each temperature. The spread is the range of the methods' logarithms. rev-vdW-DF2 and optB88-vdW are close kin, so their agreement shows little. Gases are ideal, with their translation, rigid rotation, symmetry number and spin. Calculated vibrations are r²SCAN+rVV10's harmonic ones, of the whole molecule and of the surface's light atoms that it engages. A small imaginary one counts as real, and any under 50 cm⁻¹ is raised to that. Estimated vibrations come from a rule of ours, which turns a gas's rigid motions into soft vibrations and is fitted to calculated ones, so their prefactors are only typical ones. On 919 calculated states, most of them outside that fit, it misses the free energy's thermal part by 12% on average (about 13-fold in a rate at 280 °C), and by far more with bulky ligands, so it's shifted to match a like calculated state where there is one. For a bulky precursor that is bonded or reacting on an insulator's layer, that shift instead comes from fits of ours to how tightly its structure is held, made on about 4,000 calculated states. With each face left out in turn, they miss those states' thermal part by 5% on average (about threefold in a rate at 250 °C). They're less sure in the most crowded states, and at a top that is no saddle. On a conductor's layer the same fits are used, and are less sure, since they were made on insulators. They're corrected there by half of their mean miss on the clean face, for that precursor or else for others. Every site is taken to cover 0.2 nm², to match the calculated one, to ignore its neighbours and to trap each molecule that strikes it while it's empty. Desorption follows from that by detailed balance. “At once” marks a constant over kT/h, about 10¹³ s⁻¹, where this theory fails and no spread is given. A reaction's rate is how fast an unreacted site is converted for good, if that were its only reaction. A product can fall back until its by-product leaves, or until a further step uses it up, which is assumed to take a second. Only the time that a site spends unreacted is counted, unless a reaction's note says otherwise, so a rate can exceed that step's. A layer's group that leaves as a molecule counts as lost only once it's in the gas. An H atom that splits off an arriving molecule on a metal is assumed not to return. The rate includes the wait for a molecule, so it can't exceed the collisions, and methods that all reach that limit may still differ on the barrier. Tunnelling, other conformers and a weakly bound molecule's free gliding are left out, so the spread isn't the whole error. These are single steps on an ideal face, and not rates of growth.", "celsius": [150, 250, 350], "pressures_Pa": {"precursor": 10, "inhibitor": 100, "co-reactant": 100}}, "surfaces": {"TiN(100)": {"is": "bare TiN(100)", "work_function_eV": {"r²SCAN+rVV10": 2.79}}, "Si₃N₄": {"is": "amorphous Si₃N₄ with 4.3 NH₂ and 4.3 NH per nm²", "note": "This is one patch of 1.2 nm² of one glass, whose sites differ from each other and from other patches'. Its top has tetrahedra that share an edge, which may be unusually reactive.", "slab's_band_edges_from_the_vacuum_eV": {"r²SCAN+rVV10": {"highest_filled": -4.53, "lowest_empty": -0.76}, "HSE06-D3(BJ)": {"highest_filled": -5.15, "lowest_empty": -0.75}}}}, "precursor_on_the_clean_surfaces": {"TiN(100)": {"doubts": ["Some of these results are doubtful; see the notes after them."], "whole_molecule": {"held_by": "1 bond between its N and the face's Ti", "shortest_distances_Å": {"its N to the face's Ti": 2.24}, "bader_charge_of_the_bound_molecule_e": -0.11, "binding_energy_eV": {"r²SCAN+rVV10": -1.65, "rev-vdW-DF2": -1.42, "optB88-vdW": -1.66, "spread": "0.24 eV (15%)"}, "vibrations": "calculated", "desorption": {"log10_prefactor_per_second_at_250_C": 18.3, "log10_rate_constant_per_second": {"r²SCAN+rVV10": [-0.3, 3.2, 5.6], "rev-vdW-DF2": [2.3, 5.4, 7.4], "optB88-vdW": [-0.5, 5.5]}}}, "fastest_reaction_by_r²SCAN+rVV10_at_250_C": {"equation": "Ru(EtCp)(NC₄H₄) → Ru(EtCp)* + NC₄H₄*", "doubts": ["Its top is the highest structure on the lowest way through all that DFT's search calculated, and may be no true saddle.", "Some of these results are doubtful; see the notes after them."], "sort": "scission of its Ru–NC₄H₄ bond", "lengths_at_its_top_Å": {"Ru–N, parting": 2.97, "Ru–C, parting": 3.17}, "bader_charge_of_the_gas's_atoms_at_its_end_e": -0.99, "reaction_energy_eV": {"r²SCAN+rVV10": -2.56, "rev-vdW-DF2": -2.2, "optB88-vdW": -2.53, "spread": "0.36 eV (14%)"}, "vibrations": "calculated and estimated", "log10_prefactor_per_second_at_250_C": 13.2, "notes_on_the_results": {"doubts": ["An approximate top stands in for its transition state, so its rate is rough.", "A stretch of that way, between two like minima, has no located saddle, and a higher one may lie there.", "Its reaction energy is that of a lower form of the product, to which no way was calculated."]}}, "other_reactions": [{"equation": "Ru(EtCp)(NC₄H₄) → C₁₁H₁₂NRu* + H*, by C–H scission, with the H going to the face's N", "doubts": ["Some of these results are doubtful; see the notes after them."], "r²SCAN+rVV10": {"reaction_energy_eV": -0.91}, "notes_on_the_results": {"doubts": ["At 250 °C its product mostly falls back.", "On its path the molecule comes near its periodic image, so the values include that contact."]}}, {"equation": "Ru(EtCp)(NC₄H₄) → C₁₁H₁₂NRu* + H*, by C–H scission, on the face's metal atoms", "doubts": ["Some of these results are doubtful; see the notes after them."], "r²SCAN+rVV10": {"reaction_energy_eV": -1.63}, "notes_on_the_results": {"doubts": ["Its path passes through a minimum at -2.63 eV in r²SCAN+rVV10, and its rate includes the wait there, with another state's vibrations standing in for that minimum's."]}}, {"equation": "Ru(EtCp)(NC₄H₄) → Ru(NC₄H₄)* + EtCp*", "doubts": ["Some of these results are doubtful; see the notes after them."], "r²SCAN+rVV10": {"reaction_energy_eV": -1.71}, "notes_on_the_results": {"doubts": ["Its path passes through a minimum at -2.60 eV in r²SCAN+rVV10, and its rate includes the wait there, with another state's vibrations standing in for that minimum's.", "On its path the molecule comes near its periodic image, so the values include that contact."]}}], "notes_on_the_results": {"doubts": ["The lowest pose, at -2.58 eV in r²SCAN+rVV10, has one of the molecule's own bonds open. It isn't taken as the bound molecule, as a reaction's path opens such a bond on its way. That can be easy, and a molecule that settles in that pose is held more firmly, and may face higher barriers, than is given."]}}, "Si₃N₄": {"whole_molecule": {"held_by": "2 hydrogen bonds between its N and the face's H", "shortest_distances_Å": {"its N to the face's H": 2.08}, "bader_charge_of_the_bound_molecule_e": 0.02, "binding_energy_eV": {"r²SCAN+rVV10": -0.95, "rev-vdW-DF2": -0.86, "optB88-vdW": -1.13, "HSE06-D3(BJ)": -1.05, "ωB97M-V": -1.06, "spread": "0.27 eV (28%)"}, "vibrations": "calculated", "desorption": {"log10_prefactor_per_second_at_250_C": 17.9, "log10_rate_constant_per_second": {"r²SCAN+rVV10": [8.1, 10.0, 11.3], "rev-vdW-DF2": [9.1, 10.8, 11.9], "optB88-vdW": [5.9, 8.2, 9.8], "HSE06-D3(BJ)": [6.8, 9.0, 10.4], "ωB97M-V": [6.7, 8.9, 10.3], "spread": [3.2, 2.6, 2.1]}}}, "fastest_reaction_by_r²SCAN+rVV10_at_250_C": {"equation": "N–H* + Ru(EtCp)(NC₄H₄) → N–Ru(EtCp)* + pyrrole", "doubts": ["Its rate, and any one energy for its whole equation, let the by-product leave as the product takes its settled form, which has more bonds to the face. No barrier to that was searched for, so the rate is an upper limit."], "sort": "exchange of its NC₄H₄ with the face's N–H", "lengths_at_its_top_Å": {"N–H, parting": 1.37, "H–N, forming": 1.23, "Ru–N, forming": 2.19}, "vibrations": "calculated", "log10_prefactor_per_second_at_250_C": 12.2}, "other_reactions": [{"equation": "N–H* + Ru(EtCp)(NC₄H₄) → N–Ru(NC₄H₄)* + EtCpH", "r²SCAN+rVV10": {"the_same_with_the_product_settled_to_a_lower_form_which_the_rates_do_not_use_eV": 2.87}, "notes_on_the_results": {"doubts": ["At 250 °C its product mostly falls back."]}}]}}, "inhibitor_on_the_clean_surfaces": {"TiN(100)": {"whole_molecule": {"held_by": "1 bond between its N and the face's Ti", "shortest_distances_Å": {"its N to the face's Ti": 2.37}, "bader_charge_of_the_bound_molecule_e": -0.05, "binding_energy_eV": {"r²SCAN+rVV10": -1.35, "rev-vdW-DF2": -1.16, "optB88-vdW": -1.31, "spread": "0.19 eV (14%)"}, "vibrations": "calculated", "desorption": {"log10_prefactor_per_second_at_250_C": 17.6, "log10_rate_constant_per_second": {"r²SCAN+rVV10": [2.8, 5.7, 7.6], "rev-vdW-DF2": [5.0, 7.5, 9.1], "optB88-vdW": [3.2, 6.0, 7.9], "spread": [2.2, 1.8, 1.5]}}}, "fastest_reaction_by_r²SCAN+rVV10_at_250_C": {"equation": "aniline → NHPh* + H*, by N–H scission, with the H going to the face's N", "doubts": ["Some of these results are doubtful; see the notes after them."], "sort": "scission of its N–H bond at the face's N", "lengths_at_its_top_Å": {"N–H, parting": 1.37, "H–N, forming": 1.25}, "bader_charge_of_the_gas's_atoms_at_its_end_e": -0.31, "vibrations": "calculated and estimated", "log10_prefactor_per_second_at_250_C": 12.7, "notes_on_the_results": {"doubts": ["By r²SCAN+rVV10 at 250 °C its H could return within a second, so its rate holds only if that H is carried off."]}}, "other_reactions": [{"equation": "aniline → C₆H₆N* + H*, by C–H scission, on the face's metal atoms", "doubts": ["Some of these results are doubtful; see the notes after them."], "notes_on_the_results": {"doubts": ["Its reaction energy is that of a lower form of the product, to which no way was calculated."]}}, {"equation": "aniline → C₆H₆N* + H*, by C–H scission, with the H going to the face's N", "notes_on_the_results": {"doubts": ["At 250 °C its product mostly falls back."]}}]}, "Si₃N₄": {"whole_molecule": {"held_by": "1 hydrogen bond between its H and the face's N", "shortest_distances_Å": {"its H to the face's N": 2.11}, "bader_charge_of_the_bound_molecule_e": -0.02, "binding_energy_eV": {"r²SCAN+rVV10": -0.89, "rev-vdW-DF2": -0.82, "optB88-vdW": -0.97, "HSE06-D3(BJ)": -0.98, "ωB97M-V": -0.91, "spread": "0.16 eV (18%)"}, "vibrations": "calculated", "desorption": {"log10_prefactor_per_second_at_250_C": 17.1, "log10_rate_constant_per_second": {"r²SCAN+rVV10": [7.8, 9.6, 10.8], "rev-vdW-DF2": [8.7, 10.3, 11.4], "optB88-vdW": [6.8, 8.8, 10.1], "HSE06-D3(BJ)": [6.8, 8.8, 10.1], "ωB97M-V": [7.6, 9.4, 10.7], "spread": [1.9, 1.5, 1.3]}}}, "fastest_reaction_by_r²SCAN+rVV10_at_250_C": {"equation": "aniline → NHPh* + H*, by N–H scission, opening one of the face's Si–N bonds", "sort": "scission of its N–H bond", "lengths_at_its_top_Å": {"N–H, parting": 1.36, "N–Si, parting": 1.89, "H–N, forming": 1.26, "N–Si, forming": 2.05}, "bader_charge_of_the_gas's_atoms_at_its_end_e": -0.46, "vibrations": "calculated", "log10_prefactor_per_second_at_250_C": 11.9}, "other_reactions": [{"equation": "NH₂* + aniline → NHPh* + NH₃", "r²SCAN+rVV10": {"reaction_energy_with_the_by_product_in_the_gas_eV": -0.27}}]}}, "inhibitor_layers": {"TiN(100)": {"form": "a layer of C₆H₆N from aniline, held by N–Ti bonds (aniline → C₆H₆N* + ½ H₂)", "doubts": ["Some of these results are doubtful; see the notes after them."], "molecules_in_the_cell": 8, "height_Å": 6.5, "bonds_to_the_face": {"N–Ti": {"for_each_molecule": 1.0, "mean_Å": 1.97}}, "share_of_the_face_hidden_from_above": 0.92, "widest_opening_from_above_Å": 0.9, "widest_opening_with_one_missing_Å": 2.0, "energy_of_adding_the_first_eV": {"r²SCAN+rVV10": -1.27, "rev-vdW-DF2": -0.99, "optB88-vdW": -1.19, "spread": "0.28 eV (22%)"}, "loss_by_H₂": {"equation": "C₆H₆N* + H₂ → aniline + H*", "note": "In r²SCAN+rVV10 its top is crossed far faster than this, and the rate is set by the escape of what leaves.", "reaction_energy_with_the_by_product_adsorbed_eV": {"r²SCAN+rVV10": -0.02, "rev-vdW-DF2": 0.06, "optB88-vdW": 0.09, "spread": "0.11 eV"}, "reaction_energy_with_the_by_product_in_the_gas_eV": {"r²SCAN+rVV10": 1.66, "rev-vdW-DF2": 1.6, "optB88-vdW": 1.86, "spread": "0.26 eV (16%)"}, "vibrations": "calculated", "log10_rate_per_molecule_per_second": {"r²SCAN+rVV10": [-11.3, -7.4, -4.8], "rev-vdW-DF2": [-10.7, -6.9], "optB88-vdW": [-13.8, -9.4, -6.5]}}, "notes_on_the_results": {"doubts": ["The program warned of the cell with 4 molecules (density in vacuum).", "The program warned of the cell with 5 molecules (density in vacuum).", "The program warned of the cell with 6 molecules (density in vacuum).", "The program warned of the cell with 7 molecules (density in vacuum).", "The program warned of the cell with 8 molecules (density in vacuum).", "The program warned of the cell with 9 molecules (density in vacuum).", "The program warned of the layer with a hole (density in vacuum)."]}}, "Si₃N₄": {"no_layer": "No layer was built, since by r²SCAN+rVV10 the whole molecule leaves within a second even at 100 °C, and no reaction that was found would leave a lasting product within an hour at 1 kPa and up to 400 °C."}}, "precursor_on_a_full_layer": {"TiN(100)": {"cell": "1.78 nm², with 264 atoms in the slab and its layer, 2×2 k-points and a cutoff of 510 eV", "not_searched": ["The clean face's reaction Ru(EtCp)(NC₄H₄) → Ru(NC₄H₄)* + EtCp* wasn't searched here.", "The clean face's reaction Ru(EtCp)(NC₄H₄) → C₁₁H₁₂NRu* + H*, by C–H scission, with the H going to the face's N wasn't searched here.", "The products of scission of its Ru–NC₄H₄ bond didn't keep their bonds as DFT relaxed them."], "whole_molecule": {"held_by": "no bond or hydrogen bond, going by distances", "shortest_distances_Å": {"its Ru to an inhibitor's H": 3.03}, "bader_charge_of_the_bound_molecule_e": 0.0, "binding_energy_eV": {"r²SCAN+rVV10": -0.62, "rev-vdW-DF2": -0.53, "optB88-vdW": -0.76, "spread": "0.23 eV (37%)"}, "vibrations": "estimated", "desorption": {"log10_rate_constant_per_second": {"r²SCAN+rVV10": [11.9, "at once", "at once"], "rev-vdW-DF2": ["at once", "at once", "at once"], "optB88-vdW": [10.2, 11.7, 12.7]}}}}}, "precursor_on_a_layer_with_one_molecule_missing": {"TiN(100)": {"cell": "1.78 nm², with 251 atoms in the slab and its layer, 2×2 k-points and a cutoff of 510 eV", "not_searched": ["The clean face's reaction Ru(EtCp)(NC₄H₄) → Ru(NC₄H₄)* + EtCp* wasn't searched here.", "The clean face's reaction Ru(EtCp)(NC₄H₄) → C₁₁H₁₂NRu* + H*, by C–H scission, with the H going to the face's N wasn't searched here.", "The products of scission of its Ru–NC₄H₄ bond didn't keep their bonds as DFT relaxed them."], "whole_molecule": {"held_by": "no bond or hydrogen bond, going by distances", "shortest_distances_Å": {"its H to an inhibitor's H": 2.19}, "height_of_its_Ru_above_the_undisturbed_layer's_highest_heavy_atom_Å": 2.8, "bader_charge_of_the_bound_molecule_e": 0.0, "binding_energy_eV": {"r²SCAN+rVV10": -0.62, "rev-vdW-DF2": -0.53, "optB88-vdW": -0.76, "spread": "0.23 eV (37%)"}, "vibrations": "estimated", "desorption": {"log10_rate_constant_per_second": {"r²SCAN+rVV10": [11.9, "at once", "at once"], "rev-vdW-DF2": [12.9, "at once", "at once"], "optB88-vdW": [10.2, 11.7, 12.7], "spread": [2.7, null, null]}}}, "fastest_reaction_by_r²SCAN+rVV10_at_250_C": {"equation": "Ru(EtCp)(NC₄H₄) → C₁₁H₁₂NRu* + H*, by C–H scission, with the H going to an inhibitor's N", "doubts": ["Some of these results are doubtful; see the notes after them."], "sort": "scission of one of its C–H bonds at an inhibitor's N", "lengths_at_its_top_Å": {"C–H, parting": 1.41}, "reaction_energy_eV": {"r²SCAN+rVV10": 0.14, "rev-vdW-DF2": 0.36, "optB88-vdW": 0.02, "spread": "0.34 eV (243%)"}, "vibrations": "estimated", "log10_prefactor_per_second_at_250_C": 11.3, "notes_on_the_results": {"doubts": ["By r²SCAN+rVV10 at 250 °C its product mostly falls back, so its rate rests on the assumed further step, and would be higher if that is quicker."]}}}}, "comparison": {"about": "These are calculated steps on ideal slabs, and no forecast of whether or where a film grows, even where the methods agree. A rule that we built on such steps called 22 of 50 published cases of selective deposition rightly (44%), where always saying “no selectivity” gets 25. What follows comes from the same states as the rates above. The precursor's uptake is how often an empty site gains it for at least a second. Where the bound molecule stays that long, every collision is assumed to count, less any that a calculated saddle before that state turns back. Otherwise it's the collisions times the chance of its likeliest reaction that leaves its central atom there. It has a range where a product can fall back or carry that atom off, or where the whole molecule, if it ignored its neighbours, would fill most sites but leaves within a second, as the further step that uses that state up takes a second or no time. Where r²SCAN+rVV10 has a by-product leave within that second, its calculated exit is the further step, and gives no range. By our own criterion the inhibitor stays where a lone molecule takes the layer's form within 100 s at 100 Pa, and then can't return to the gas within a second. A form that loses an H to a metal, or an acidic one to a bare metallic nitride's N or a metal's adsorbed O (whose hop to the metal is assumed), stays instead unless it's over 0.2 eV uphill in free energy, with that H adsorbed or gone as H₂ at 0.1 Pa, and always where we lack the H's energy. The layer is then taken to be complete, unless heat removes one of its molecules, or takes one over the top of a scission on a metal (other than a β hydrogen's), within a second, which may only thin it, and the precursor then has no rate. Nor has it where a form that wouldn't last crosses such a top, or loses one of two fragments other than H, sooner than it returns to the gas. Otherwise, where no form stays the surface is taken to be clean, though a few molecules may still break there, and where only another form does, whose layer wasn't calculated, the precursor has no rate. A layer is full by our own cut-off on what a further molecule gains, and a missing molecule's site is as it was before the inhibitor came. Further bonds, cross-links and reactions of a molecule's leftover ligands are left out, and only a few sorts of loss were searched. A form that has given off a by-product is assumed not to return, though on a hydroxylated oxide it might, by taking a neighbouring OH's proton.", "the_inhibitor's_fate": {"TiN(100)": {"note": "These leave out its decomposition, which has no calculated rate.", "r²SCAN+rVV10": ["stays unless it decomposes", "stays unless it decomposes", "stays unless it decomposes"], "rev-vdW-DF2": ["stays unless it decomposes", "stays unless it decomposes", "stays unless it decomposes"], "optB88-vdW": ["stays unless it decomposes", "stays unless it decomposes", "stays unless it decomposes"]}, "Si₃N₄": {"r²SCAN+rVV10": ["reacts too slowly to stay", "reacts too slowly to stay", "reacts too slowly to stay"], "rev-vdW-DF2": ["reacts too slowly to stay", "reacts too slowly to stay", "reacts too slowly to stay"], "optB88-vdW": ["reacts too slowly to stay", "reacts too slowly to stay", "reacts too slowly to stay"], "HSE06-D3(BJ)": ["reacts too slowly to stay", "reacts too slowly to stay", "reacts too slowly to stay"], "ωB97M-V": ["reacts too slowly to stay", "reacts too slowly to stay", "reacts too slowly to stay"]}}, "log10_of_the_precursor's_uptake_on_TiN(100)_over_that_on_Si₃N₄": {"without the inhibitor": {"r²SCAN+rVV10": [9.8, 8.8, 8.0], "rev-vdW-DF2": [9.0, 7.4, 6.3], "optB88-vdW": [6.6, 6.4, 6.1], "spread": [3.2, 2.4, 1.9]}}, "at_250_C": {"the inhibitor": "By r²SCAN+rVV10, on TiN(100) the inhibitor stays unless it decomposes, and on Si₃N₄ it reacts too slowly to stay. On TiN(100) the layer's form lasts only if the H that it loses is carried off. On TiN(100) no rate is given for the layer's loss by heat.", "without the inhibitor": "By r²SCAN+rVV10, on TiN(100) the precursor is taken up by reacting (Ru(EtCp)(NC₄H₄) → C₁₁H₁₂NRu* + H*, by C–H scission, on the face's metal atoms), at about 10^4 s⁻¹. On TiN(100) the uptake is that into a deep minimum on that path, from which the rest of the reaction can be far slower. On TiN(100) that holds only if the H that it loses doesn't return. On Si₃N₄ the precursor is taken up by reacting (N–H* + Ru(EtCp)(NC₄H₄) → N–Ru(EtCp)* + pyrrole), at about 10^-5 s⁻¹. On Si₃N₄ part of that reaction's way has no calculated top, so the rate may be too high. Its calculated uptake is at least tenfold faster on TiN(100) by all 3 methods."}}, "run_times": {"about": "Measured hours of all the calculations that this pair draws on, most of which other records share. A card is a GPU.", "programs": ["dft", "dft", "PET-MAD-S 1.6.0", "simple-dftd3 1.7"], "r²SCAN+rVV10": {"core_hours": 3299.29}, "rev-vdW-DF2": {"core_hours": 180.83}, "optB88-vdW": {"core_hours": 197.25}, "HSE06-D3(BJ)": {"core_hours": 43.05, "card_hours": 0.05}, "ωB97M-V": {"core_hours": 107.97, "card_hours": 0.09}, "searches, and other runs": {"core_hours": 928.91, "card_hours": 0.27}}}